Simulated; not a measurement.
{"material": "amorphous SiO₂/largely crystalline HfO₂ with an oxide layer of 50% Ba and 50% Th", "family": "dipole layers between amorphous silica and largely crystalline hafnia", "design": {"dopant": "Ba", "codopant": "Th", "share": 50}, "added_cations_1e14_per_cm2": {"Ba": 3.63, "Th": 3.63}, "method": "Learned potentials made this structure. NEP89 quenched the two films, and PET-MAD relaxed them, and then, with every mass set to 25 u, melted the middle of the stack at 5000 K, held it at 3200 K for 4.5 ps, cooled it to 1400 K in 9 ps and then to 100 K, and relaxed it. r²SCAN at 500 eV (PAW, Γ point, dipole correction) then relaxed it for up to 12 steps, towards 0.12 eV/Å. Atoms tagged 0 stayed where the potentials put them, and those tagged 2 moved as one body. The undoped stacks' and crystalline oxides' values were calculated beforehand in the DFT code, with the same PAW files. A threshold shift is the vacuum step of a blank, which is the same stack with a layer of HfO₂, less this stack's.", "check_against_measurements": "This method missed its check: for six elements, differences between mean shifts were 0.32 V off, where 0.25 was allowed and predicting no change gives 0.44. That supports a large change's direction, and not its size. The other quantities are unchecked. No measured shift was compared for Ba. No measured shift was compared for Th.", "limits": "There is no silicon channel, gate metal or fixed charge, and the layer was put at the interface by hand. The potentials have no explicit long-range electrostatics. PET-MAD's energies favour large dipoles more than r²SCAN's do, so it probably exaggerates differences between layers. The slab's free faces can set its gap. The melt's height is fixed by an assumed volume for each oxide, which the added thickness mostly repeats.", "note": "This is one small glass. Its step scatters from glass to glass by 0.6 to 1.2 V, depending on the layer, so only the mean of many is a prediction. A state's shares are as the DFT code divides it among the atoms, and another division would give other shares.", "zero_of_the_shifts": "The blank only adds HfO₂ to HfO₂, which should shift nothing, yet its vacuum step lies 0.26 ± 0.05 V from that of the stack with no layer, for an unknown cause. So the zero of these shifts is unsure by about that much, and those from the blank were mostly more negative than the measured ones.", "threshold_shift_of_all_cells_V": {"mean": -1.018, "standard_error": 0.074, "cells": 128, "mean_from_the_stack_with_no_layer": -0.753}, "r2SCAN": {"vacuum_step_hafnia_less_silica_eV": -1.274, "slab_gap_eV": 3.715, "highest_filled_state_shares": {"O": 0.94, "Si": 0.02, "Hf": 0.01, "Ba": 0.01, "Th": 0.03}, "lowest_empty_state_shares": {"O": 0.47, "Si": 0.0, "Hf": 0.52, "Ba": 0.0, "Th": 0.01}, "threshold_shift_V": 0.276, "largest_force_left_eV_per_angstrom": 0.153, "dopants": {"Ba": {"effective_coordination_number": 5.56, "oxygen_bond_angstrom": 2.711, "share_of_its_oxygens_on_Si": 0.65, "share_of_its_oxygens_on_Hf": 0.3}, "Th": {"effective_coordination_number": 5.52, "oxygen_bond_angstrom": 2.321, "share_of_its_oxygens_on_Si": 0.47, "share_of_its_oxygens_on_Hf": 0.47}}, "Si_O_Si_bridges": 43, "oxygens_on_one_Si": 11, "O_O_bonds": 0}, "structure_from_the_learned_potentials": {"cell_angstrom": [10.5, 10.5, 30.0], "elements": "O O Si Si Si Si O Si O O O Si O O O O O O O O Si Si Si Si O O O O O O O Si O O O O O O Si O Si O O O Si Si Si Si O O Si Si Si O O O Si O O O O O O Si Si Si O O O O O O Hf O O O Hf O Hf O O Hf Hf O Hf O O O O Hf O Hf Hf O O O O O O O O O O O O O O O O Hf O O Hf Hf O Hf O O O O Hf Hf Hf O Hf Hf Hf Hf O O O O O O Hf O O O O Hf Hf O O Hf Ba Th Ba Ba O O Ba O O Th O O O O Th O O O O Th", "tags": "01000011111001110101001001000010001001101101101111101111101100010011000011211122222122212221112211222121211111121222211212121221121122211211212111111111111111111111", "positions_angstrom": [[1.488, 1.186, 7.108], [3.912, 1.26, 10.418], [5.208, 3.607, 6.452], [2.001, 6.512, 8.673], [0.108, 1.765, 7.803], [2.524, 10.424, 6.882], [3.439, 10.176, 12.622], [8.889, 10.064, 12.385], [3.3, 2.36, 12.755], [1.788, 7.453, 17.074], [5.57, 1.016, 12.557], [10.142, 4.735, 8.103], [2.964, 9.984, 8.401], [10.115, 8.848, 10.047], [4.267, 9.254, 10.257], [8.178, 7.154, 10.02], [0.076, 7.246, 5.309], [7.902, 0.091, 13.5], [6.92, 10.474, 6.321], [3.951, 7.408, 12.005], [5.449, 0.636, 6.655], [6.545, 5.991, 6.594], [4.777, 5.951, 11.902], [3.738, 6.014, 6.317], [5.057, 3.62, 8.069], [6.684, 3.783, 9.976], [7.717, 6.801, 5.838], [5.443, 2.107, 5.975], [2.614, 6.814, 5.485], [1.752, 9.341, 5.95], [2.402, 7.264, 9.992], [5.653, 4.68, 9.132], [9.348, 0.839, 7.293], [1.266, 7.563, 7.677], [1.664, 8.677, 11.777], [9.539, 5.99, 7.282], [3.376, 6.123, 7.902], [10.143, 5.634, 16.428], [9.066, 5.886, 10.564], [9.103, 8.836, 6.424], [3.103, 8.335, 11.001], [0.102, 1.768, 9.447], [10.342, 3.314, 7.322], [8.345, 5.021, 11.71], [7.486, 3.628, 11.359], [9.23, 7.217, 6.238], [4.027, 1.082, 12.086], [1.043, 5.978, 17.164], [4.86, 5.502, 10.311], [9.246, 4.725, 9.443], [10.064, 1.992, 10.999], [4.172, 0.146, 9.28], [3.362, 3.766, 13.589], [9.737, 8.651, 12.686], [10.405, 6.551, 11.246], [0.622, 5.662, 18.754], [0.182, 8.154, 11.417], [7.96, 9.428, 8.518], [10.044, 0.55, 11.828], [7.872, 9.547, 11.147], [6.523, 4.466, 6.026], [3.907, 4.44, 5.889], [3.986, 0.092, 6.135], [8.49, 8.748, 9.86], [1.427, 7.761, 6.06], [8.323, 10.082, 7.091], [6.074, 6.34, 12.747], [3.72, 4.951, 12.573], [5.176, 6.732, 6.127], [1.083, 5.178, 8.713], [6.45, 5.825, 8.245], [5.37, 0.556, 8.274], [7.629, 5.232, 20.458], [6.287, 8.927, 18.441], [7.62, 4.116, 22.869], [0.87, 10.229, 17.911], [7.661, 1.233, 20.286], [9.54, 5.275, 21.07], [7.621, 7.897, 24.248], [0.626, 6.65, 22.666], [4.121, 4.122, 22.878], [5.871, 5.233, 23.152], [4.119, 7.9, 24.254], [0.508, 2.735, 19.61], [5.871, 10.489, 23.161], [0.621, 4.121, 22.878], [9.37, 1.351, 24.641], [9.117, 8.952, 17.645], [2.37, 1.356, 24.648], [4.12, 2.652, 24.272], [5.871, 1.353, 24.638], [0.53, 6.645, 20.487], [5.374, 8.36, 20.131], [5.897, 10.393, 21.044], [2.371, 9.048, 24.685], [2.371, 3.801, 24.691], [6.033, 1.269, 19.013], [7.013, 6.968, 16.4], [9.367, 3.796, 24.69], [0.624, 9.375, 22.868], [4.113, 1.403, 22.685], [8.573, 3.144, 14.55], [2.369, 6.606, 24.632], [3.982, 9.222, 16.804], [7.619, 1.398, 22.683], [8.104, 5.406, 18.524], [2.144, 4.831, 16.871], [5.729, 4.871, 21.026], [6.864, 7.05, 19.962], [5.466, 0.143, 17.351], [8.884, 0.849, 18.739], [4.109, 6.651, 22.668], [7.814, 7.468, 18.089], [0.623, 7.898, 24.253], [5.873, 9.044, 24.68], [2.371, 10.494, 23.166], [7.621, 9.371, 22.862], [2.287, 0.732, 21.012], [3.819, 9.544, 19.678], [4.119, 9.375, 22.868], [10.072, 9.559, 19.435], [0.621, 2.651, 24.273], [4.183, 1.007, 20.193], [9.372, 6.601, 24.62], [9.286, 0.325, 16.693], [9.371, 5.232, 23.152], [2.37, 5.238, 23.157], [4.026, 4.954, 19.973], [7.985, 3.184, 20.032], [5.874, 3.798, 24.691], [3.646, 1.044, 18.197], [7.321, 0.415, 16.324], [5.869, 6.604, 24.619], [0.622, 1.403, 22.686], [7.621, 2.649, 24.269], [4.126, 6.936, 19.423], [9.396, 7.713, 19.879], [9.37, 9.042, 24.678], [2.154, 5.126, 21.002], [1.6, 2.646, 21.107], [9.372, 10.488, 23.161], [5.001, 1.388, 15.87], [7.619, 6.645, 22.664], [2.47, 9.117, 18.195], [4.489, 6.412, 16.589], [3.272, 2.812, 16.656], [5.851, 8.957, 12.933], [8.203, 5.741, 14.372], [6.584, 3.478, 12.652], [1.324, 8.425, 19.843], [1.948, 9.594, 14.623], [9.226, 0.007, 21.036], [8.487, 2.393, 11.039], [0.262, 2.431, 14.268], [1.918, 3.984, 14.272], [0.398, 2.916, 11.977], [3.443, 2.932, 20.325], [10.205, 0.214, 14.943], [6.652, 1.98, 14.315], [9.981, 2.275, 16.659], [4.482, 3.731, 14.8], [2.036, 1.528, 15.421], [4.468, 4.362, 18.182], [9.606, 3.702, 18.221]]}, "structure_after_r2SCAN": {"cell_angstrom": [10.5, 10.5, 30.0], "elements": "O O Si Si Si Si O Si O O O Si O O O O O O O O Si Si Si Si O O O O O O O Si O O O O O O Si O Si O O O Si Si Si Si O O Si Si Si O O O Si O O O O O O Si Si Si O O O O O O Hf O O O Hf O Hf O O Hf Hf O Hf O O O O Hf O Hf Hf O O O O O O O O O O O O O O O O Hf O O Hf Hf O Hf O O O O Hf Hf Hf O Hf Hf Hf Hf O O O O O O Hf O O O O Hf Hf O O Hf Ba Th Ba Ba O O Ba O O Th O O O O Th O O O O Th", "tags": "01000011111001110101001001000010001001101101101111101111101100010011000011211122222122212221112211222121211111121222211212121221121122211211212111111111111111111111", "positions_angstrom": [[1.488, 1.186, 7.108], [3.936, 1.277, 10.394], [5.208, 3.607, 6.452], [2.001, 6.512, 8.673], [0.108, 1.765, 7.803], [2.524, 10.424, 6.882], [3.193, 9.926, 12.19], [8.935, 10.007, 12.326], [3.081, 2.143, 12.662], [2.021, 7.049, 16.801], [5.302, 0.718, 12.757], [10.142, 4.735, 8.103], [2.964, 9.984, 8.401], [10.131, 8.678, 10.038], [4.346, 9.221, 10.183], [8.099, 7.112, 10.052], [0.076, 7.246, 5.309], [7.922, 0.096, 13.381], [6.92, 10.474, 6.321], [3.963, 7.35, 11.984], [5.449, 0.636, 6.655], [6.545, 5.991, 6.594], [4.689, 5.837, 11.948], [3.738, 6.014, 6.317], [5.057, 3.62, 8.069], [6.706, 3.708, 9.853], [7.717, 6.801, 5.838], [5.443, 2.107, 5.975], [2.614, 6.814, 5.485], [1.752, 9.341, 5.95], [2.401, 7.367, 9.958], [5.653, 4.68, 9.132], [9.348, 0.839, 7.293], [1.266, 7.563, 7.677], [1.565, 8.321, 11.957], [9.539, 5.99, 7.282], [3.376, 6.123, 7.902], [10.42, 5.177, 16.202], [8.943, 5.784, 10.551], [9.103, 8.836, 6.424], [3.091, 8.438, 11.103], [0.138, 1.718, 9.431], [10.342, 3.314, 7.322], [8.196, 4.884, 11.656], [7.425, 3.459, 11.254], [9.23, 7.217, 6.238], [3.892, 0.913, 12.008], [1.303, 5.579, 16.951], [4.868, 5.422, 10.353], [9.203, 4.681, 9.403], [10.055, 1.937, 10.948], [4.172, 0.146, 9.28], [3.256, 3.546, 13.522], [9.594, 8.51, 12.624], [10.281, 6.364, 11.286], [0.833, 5.273, 18.526], [0.117, 7.951, 11.434], [7.96, 9.428, 8.518], [10.119, 0.485, 11.799], [7.917, 9.578, 11.062], [6.523, 4.466, 6.026], [3.907, 4.44, 5.889], [3.986, 0.092, 6.135], [8.504, 8.691, 9.826], [1.427, 7.761, 6.06], [8.323, 10.082, 7.091], [5.951, 6.136, 12.889], [3.616, 4.797, 12.562], [5.176, 6.732, 6.127], [1.083, 5.178, 8.713], [6.45, 5.825, 8.245], [5.37, 0.556, 8.274], [7.888, 4.738, 20.232], [6.487, 8.446, 18.277], [7.896, 3.605, 22.607], [1.056, 9.76, 17.623], [7.895, 0.74, 20.042], [9.819, 4.773, 20.807], [7.896, 7.386, 23.986], [0.901, 6.139, 22.405], [4.396, 3.611, 22.617], [6.146, 4.722, 22.891], [4.394, 7.389, 23.992], [0.881, 2.256, 19.226], [6.146, 9.978, 22.899], [0.896, 3.61, 22.617], [9.646, 0.84, 24.379], [9.329, 8.433, 17.378], [2.645, 0.845, 24.386], [4.396, 2.141, 24.01], [6.146, 0.842, 24.377], [0.775, 6.217, 20.249], [5.582, 7.812, 19.946], [6.174, 9.893, 20.808], [2.646, 8.537, 24.423], [2.646, 3.29, 24.43], [6.203, 0.798, 18.796], [7.214, 6.502, 16.23], [9.642, 3.285, 24.428], [0.899, 8.864, 22.607], [4.388, 0.892, 22.424], [8.615, 2.968, 14.402], [2.644, 6.095, 24.37], [4.236, 8.753, 16.531], [7.894, 0.887, 22.421], [8.351, 4.955, 18.303], [2.402, 4.405, 16.792], [5.994, 4.334, 20.773], [7.107, 6.551, 19.79], [5.701, -0.355, 17.142], [9.038, 0.284, 18.492], [4.384, 6.14, 22.406], [7.995, 7.018, 17.906], [0.898, 7.387, 23.991], [6.148, 8.533, 24.418], [2.646, 9.983, 22.904], [7.896, 8.86, 22.6], [2.521, 0.245, 20.778], [4.024, 8.986, 19.574], [4.394, 8.864, 22.607], [10.301, 9.08, 19.164], [0.896, 2.14, 24.011], [4.427, 0.456, 20.008], [9.647, 6.09, 24.358], [9.401, -0.169, 16.452], [9.646, 4.721, 22.89], [2.646, 4.727, 22.895], [4.306, 4.424, 19.698], [8.275, 2.686, 19.76], [6.149, 3.287, 24.429], [3.732, 0.35, 18.036], [7.449, -0.161, 16.095], [6.144, 6.093, 24.357], [0.898, 0.892, 22.424], [7.896, 2.138, 24.007], [4.389, 6.388, 19.184], [9.629, 7.263, 19.69], [9.645, 8.53, 24.416], [2.425, 4.578, 20.742], [1.857, 2.176, 20.811], [9.647, 9.977, 22.9], [5.204, 1.131, 15.9], [7.894, 6.134, 22.403], [2.745, 8.779, 17.984], [4.677, 5.921, 16.228], [3.394, 2.314, 16.632], [6.011, 8.733, 12.746], [8.576, 5.554, 14.262], [6.441, 3.179, 12.46], [1.56, 7.975, 19.57], [2.04, 9.186, 14.568], [9.507, -0.444, 20.786], [8.461, 2.252, 10.93], [0.306, 2.105, 14.13], [1.816, 3.765, 14.202], [0.316, 2.912, 11.923], [3.695, 2.398, 20.006], [10.303, -0.208, 14.696], [6.656, 1.855, 14.225], [10.016, 1.813, 16.423], [4.415, 3.383, 14.68], [2.162, 1.188, 15.239], [4.778, 3.839, 17.92], [9.87, 3.31, 17.977]]}, "run_times": ["melt and quench of 2 cells with the learned potential PET-MAD, 64 runs (164 atoms): 2,105 to 6,146 s each on 4 vCPUs (AMD EPYC, Intel Xeon).", "r²SCAN relaxation, 128 runs (164 atoms): 163 to 2,644 s each on 16 vCPUs (AMD EPYC, Intel Xeon).", "HSE06 single point, 4 runs (164 atoms): 470 to 730 s each on 16 vCPUs (AMD EPYC, Intel Xeon)."]}